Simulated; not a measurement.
{"formula": "TaVMo14", "space_group": "Cmmm", "property": "relaxed structure and formation energy", "method": {"name": "r²SCAN", "program": "dft", "known_error": "On alloys and other crystals with few anions or none in our tests, it missed measured formation enthalpies by 0.05 eV per atom and volumes by 1.5% on average. Its competing phases and elements may have used any of our builds. Put on one zero, their energies agreed within 0.13 meV per atom in nine of ten, but about one magnetic run in fifty ended in another state."}, "notes": ["A learned potential took the relaxation's first steps, and DFT finished it. No distortion of lower symmetry was looked for, except any that an order of spins or orbitals brings, so the crystal may be unstable against one.", "The values with spin–orbit coupling rest on a further run, with no atom moved. All the others leave it out.", "The hull is built from a list of measured and predicted phases of these elements, in the same method. Most of those were relaxed by a learned potential and then loosely by DFT, which in a few left the potential's cell as it was.", "In our tests the cohesive energies of 22 transition metals missed by 0.4 eV per atom on average, and a compound carries its elements' errors in proportion.", "The states at the Fermi level are averaged over about 0.1 eV.", "A label such as Mo1 counts that element's sites, in the structure's order.", "The formation energy is relative to bcc Ta, bcc V and bcc Mo.", "Our list of phases has no other structure of this formula, so none was compared."], "structure": {"cell": {"a": 6.295, "b": 8.911, "c": 8.906}, "sites": [["Ta", "2a", 0, 0, 0], ["V", "2b", 0.5, 0, 0], ["Mo", "2c", 0.5, 0, 0.5], ["Mo", "2d", 0, 0, 0.5], ["Mo", "4e", 0.25, 0.25, 0], ["Mo", "4f", 0.25, 0.25, 0.5], ["Mo", "8n", 0, 0.2506, 0.2492], ["Mo", "8o", 0.2525, 0, 0.2512]], "relaxed_in": "r²SCAN", "before_relaxation": {"source": "a calculated one from the Alexandria database", "space_group": "Cmmm", "cell": {"a": 6.324, "b": 8.952, "c": 8.953}, "sites": [["Ta", "2a", 0, 0, 0], ["V", "2b", 0.5, 0, 0], ["Mo", "2c", 0.5, 0, 0.5], ["Mo", "2d", 0, 0, 0.5], ["Mo", "4e", 0.25, 0.25, 0], ["Mo", "4f", 0.25, 0.25, 0.5], ["Mo", "8n", 0, 0.2506, 0.2492], ["Mo", "8o", 0.2525, 0, 0.2509]]}}, "values": {"formation_energy_eV_per_atom": -0.059, "energy_above_hull_meV_per_atom": 7, "cohesive_energy_eV_per_atom": 5.77, "band_gap_eV": 0.0, "states_at_fermi_level_per_eV_per_atom": 0.48, "unenhanced_sommerfeld_coefficient_mJ_per_K2_per_mol_of_atoms": 1.14, "density_g_per_cm3": 10.47, "volume_Å3_per_atom": 15.61, "magnetic_order": "none", "formation_energy_with_spin_orbit_eV_per_atom": -0.06, "band_gap_with_spin_orbit_eV": 0.0, "states_at_fermi_level_with_spin_orbit_per_eV_per_atom": 0.48, "dimensions_of_bonding": 3, "is_polar": false, "nearest_neighbours_Å": {"Mo–Mo": 2.71, "Ta–Mo": 2.73, "V–Mo": 2.73}, "neighbours": {"Ta": "12 Mo (4 at 2.73, 4 at 2.74 and 4 at 3.15 Å) and 2 V at 3.15 Å", "V": "12 Mo (8 at 2.73 and 4 at 3.14 Å) and 2 Ta at 3.15 Å", "Mo1, Mo2 and Mo4": "14 Mo (8 at 2.71 to 2.73 and 6 at 3.14 to 3.16 Å)", "Mo3": "10 Mo (4 at 2.72, 2 at 3.15 and 4 at 3.16 Å), 2 Ta at 2.73 Å and 2 V at 2.73 Å", "Mo5": "12 Mo (8 at 2.71 to 2.74 and 4 at 3.15 to 3.16 Å), 1 V at 3.14 Å and 1 Ta at 3.15 Å", "Mo6": "12 Mo (6 at 2.71 to 2.74 and 6 at 3.12 to 3.18 Å), 1 V at 2.73 Å and 1 Ta at 2.74 Å"}, "lowest_mixture_of_other_formulas": [{"formula": "VMo11", "space_group": "Immm", "share_of_atoms": 0.625, "formation_energy_eV_per_atom": -0.041, "structure_is_by_analogy": true}, {"formula": "TaMo4", "space_group": "I4/mmm", "share_of_atoms": 0.312, "formation_energy_eV_per_atom": -0.115, "structure_is_from": "Alexandria"}, {"formula": "VMo5", "space_group": "Cmmm", "share_of_atoms": 0.062, "formation_energy_eV_per_atom": -0.078, "structure_is_from": "Alexandria"}], "energy_above_that_mixture_meV_per_atom": 7}, "notes_on_the_results": {"notes": ["The relaxed crystal is itself among the listed phases, one from Alexandria.", "No lower state came from starting with parallel spins."]}, "run_times": {"relaxation_and_ground_state": ["The learned potential PET-OMat, first guess at the structure, which DFT may not use (16 atoms): 12 s on 4 vCPUs (AMD EPYC).", "r²SCAN single point, 2 runs (16 atoms): 16 s (144 k-points, light settings) and 46 s (48 k-points, spin-polarised) on 4 vCPUs.", "r²SCAN single point, 3 runs (16 atoms): from 10 s (144 k-points, spin-polarised, light settings) to 28 s (864 k-points) on 16 vCPUs (AMD EPYC), summing to 51 s.", "r²SCAN relaxation, 2 runs (16 atoms): 13 s (144 k-points, 5 steps) and 36 s (864 k-points, 4 steps) on 16 vCPUs (AMD EPYC).", "r²SCAN single point with band energies (16 atoms, 245 k-points, bands at 154 k-points): 21 s on 16 vCPUs (AMD EPYC).", "r²SCAN single point with density of states (16 atoms, 108 k-points, 864-point k-mesh for the density of states): 14 s on 16 vCPUs (AMD EPYC).", "r²SCAN+SOC single point with density of states (16 atoms, 108 k-points, 864-point k-mesh for the density of states): 58 s on 16 vCPUs (AMD EPYC).", "Together these used 56 vCPU-minutes."]}}